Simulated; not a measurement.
{"formula": "YMo2SbO9", "space_group": "C2/c", "property": "large polarons", "method": {"name": "r²SCAN, by Fröhlich's model and Feynman's solution of it, from the band masses, the Born charges and the vibrations at Γ", "program": "dft", "known_error": "In our tests on six simple semiconductors and halides, the electrons' coupling lay within 20% of the value that follows from measurements in five (listed by Devreese, arXiv:cond-mat/0004497) and was half of it in CuCl (whose measured phonon we took from memory), and holes, edges of d or f bands and compounds of Pb, Bi or Po weren't tested."}, "notes": ["Spin–orbit coupling is left out. Where an edge is made of the levels of Sb, other than s levels, it can change that carrier's mass severalfold, and the other values change with the mass.", "Masses are in electron masses, at the polar phonons' energy from each band edge, and α is the Fröhlich coupling. The model leaves out short-range forces, which can trap a carrier whatever its α.", "Here k is in the reciprocal vectors of the cell that is given.", "The remaining notes are on the crystal's structure and ground state.", "In a wide-gap oxide of Ti, V, Nb, Ta, Mo or W, the gap in r²SCAN is typically 0 to 15% below the measured edge of absorption, by our tests."], "values": {"electron_frohlich_coupling": 4.13, "electron_polaron_binding_meV": 236, "electron_polaron_mass_m_e": 6.6, "hole_frohlich_coupling": 8.97, "hole_polaron_binding_meV": null, "hole_polaron_mass_m_e": null, "mean_longitudinal_polar_phonon_meV": 54}, "structure": {"cell": {"a": 12.914, "b": 14.119, "c": 10.712, "beta": 123.86}, "sites": [["Y", "4e", 0, 0.1258, 0.25], ["Y", "4e", 0, 0.6714, 0.25], ["Mo", "8f", 0.1533, 0.1067, 0.0267], ["Mo", "8f", 0.2464, 0.1879, 0.6957], ["Sb", "8f", 0.135, 0.4822, 0.5343], ["O", "8f", 0.0182, 0.4416, 0.6011], ["O", "8f", 0.0806, 0.0147, 0.899], ["O", "8f", 0.0831, 0.2141, 0.9341], ["O", "8f", 0.1176, 0.263, 0.2729], ["O", "8f", 0.1343, 0.0883, 0.176], ["O", "8f", 0.1402, 0.1648, 0.5046], ["O", "8f", 0.1791, 0.269, 0.7549], ["O", "8f", 0.1876, 0.4085, 0.9231], ["O", "8f", 0.2133, 0.4232, 0.2013]], "relaxed_in": "r²SCAN", "starting_structure": "a calculated one from the Materials Project"}, "ground_state": {"method": "r²SCAN", "program": "dft", "energy_above_hull_meV_per_atom": 0, "magnetic_order": "none"}, "notes_on_the_results": {"notes": ["ε∞ is 3.74 and ε₀ is 11.1, and 1/ε∞ − 1/ε₀, as a mean over directions, is 0.176. The longitudinal polar modes that screen most lie between 25 and 121 meV. One mean stands for them only roughly.", "Electrons, at a point near k = (0.42, 0, 0.08): the conductivity mass is 2.4, and α uses ⟨√m⟩² = 2.0. Summed over the polar modes, α is 4.13, and with a mean phonon of 54 meV the length √(ħ/2mω) is 6.0 Å. The polaron is bound by 236 meV, and its mass is 6.6.", "Holes, at Γ: the conductivity mass is 12, and α uses ⟨√m⟩² = 9.3. Summed over the polar modes, α is 8.97, and with a mean phonon of 54 meV the length √(ħ/2mω) is 2.8 Å. The polaron is bound by 613 meV, and its mass is 1000. With the band's anisotropy, the coupling adds to the polaron's mass, to first order, as α = 11.10 would in a round band. By direction and band, the masses run from about 2.3 to 25 or more, so one mass stands for them only roughly. The polaron's binding and mass count as no value, since so strongly coupled a carrier may well trap itself and hop, which a large polaron's model doesn't describe. Many carriers would lie further from the edge than the band was followed, so the conductivity mass and the polaron's mass are rough.", "Each band within 0.12 eV of an edge is calculated out to 0.4 Å⁻¹ from it, and interpolated smoothly between the calculated directions. The conductivity mass is from the carriers' mean squared speed in those bands, by Boltzmann's weights. Their kT is set to two fifths of the phonons' energy, so that a parabolic band's current would be carried at that energy.", "For the coupling and the range of masses, a band is taken as a parabola in each direction, which understates α and the polaron's mass where it flattens further out. Where it doesn't reach the phonons' energy, the parabola is fitted where it comes nearest to that, and is rough. In the coupling, a split-off band counts by its Boltzmann factor at 300 K, or is left out if it's over 0.04 eV away and flat in some direction. A polaron's mass is the conductivity mass times the factor that Feynman's whole solution gives for the ellipsoid that best fits its band."]}, "run_times": {"this_property": ["r²SCAN DFPT Γ-point phonons, permittivity and Born charges with their ground state (52 atoms, 18 k-points, further k-points of its own for the field's response): 5.3 min on 16 vCPUs (AMD EPYC).", "r²SCAN single point with band energies, 3 runs (52 atoms, 18 k-points): from 14 s (bands at 1 k-point) to 83 s (bands at 197 k-points) on 16 vCPUs, summing to 2.7 min.", "Together these used 2.1 vCPU-hours."]}}